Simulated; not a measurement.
{"formula": "Bi2NiPtO8", "space_group": "P2/m", "property": "magnetic moments under pressure", "method": {"name": "r²SCAN+U (U = 2.4 eV on Ni), from cells of slightly less and more volume with the shape and atoms relaxed, at 0 K", "program": "dft", "known_error": "In our tests of r²SCAN on three strongly magnetic metals, the net moment's fall with pressure was within 12% of the measured one in two of them, but three times too small in YFe₂, and in 29 crystals whose d ln m/d ln V was 1 or more, another meta-GGA found no magnetic order in half, and typically differed by a factor of two in the rest."}, "notes": ["The remaining notes are on the crystal's structure and ground state.", "The ground state's two gaps alone don't show whether spin–orbit coupling has inverted the bands.", "r²SCAN+U can choose the wrong magnetic order, or give one to a crystal that really has none."], "caution": "Some of these results are doubtful; see the notes after them.", "structure": {"cell": {"a": 4.683, "b": 6.623, "c": 4.691, "beta": 90.71}, "sites": [["Bi", "2i", 0, 0.2459, 0], ["Ni", "1g", 0.5, 0, 0.5], ["Pt", "1h", 0.5, 0.5, 0.5], ["O", "2m", 0.2038, 0, 0.8006], ["O", "2n", 0.2064, 0.5, 0.8018], ["O", "4o", 0.3133, 0.2561, 0.32]], "relaxed_in": "r²SCAN+U (U = 2.4 eV on Ni)", "starting_structure": "a calculated one from the Alexandria database"}, "values": {"log_moment_slope_with_log_volume": 0.16, "hydrostatic_bulk_modulus_GPa": 168}, "ground_state": {"method": "r²SCAN+U", "program": "dft", "energy_above_hull_meV_per_atom": 63, "magnetic_order": "antiferromagnetic"}, "notes_on_the_results": {"notes": ["With 2% less and more volume (steps of 0.02 in ln V), and the shape and atoms relaxed, in the same magnetic order, the pressure changes by +3.37 and −3.34 GPa, which is a bulk modulus of 168 GPa. Each 1% of volume changes a by 0.49%, b by 0.23% and c by 0.29%, and the angles too.", "The integral of the spin density's size, which is 0.17 μB per atom, changes by −0.30% when squeezed and by +0.34% when stretched, so d ln m/d ln V is 0.16.", "Spin–orbit coupling may invert the bands, and these values, which leave it out, could then be far off.", "The remaining notes are on the crystal's structure and ground state.", "The crystal's structure is within 0.1 Å of space group Cmmm.", "The crystal comes out as a metal with its U, which suits insulators: a U favours moments, and an order of charges or orbitals that would open a gap can be missed."]}, "run_times": {"this_property": ["r²SCAN+U relaxation in a fixed cell, 9 runs (24 atoms, 324 k-points, spin-polarised): from 74 s (3 steps) to 2.7 min (5 steps) on 16 vCPUs (AMD EPYC), summing to 18 min."]}}